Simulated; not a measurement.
{"formula": "SrAu2SiS4", "space_group": "I222", "property": "band gap under pressure", "method": {"name": "r²SCAN+rVV10, from cells of slightly less and more volume with the shape and atoms relaxed, at 0 K", "program": "dft", "known_error": "In our tests of r²SCAN on nine mostly stiff crystals without moments, the gap's dE/d ln V was on average 1.0 eV from the measured one and its dE/dP 7 meV per GPa, though a soft crystal's error per GPa can be many times that."}, "notes": ["The slopes leave out spin–orbit coupling, which can change them."], "caution": "The crystal's structure or ground state is in some doubt; see the notes after the results.", "structure": {"cell": {"a": 6.254, "b": 7.445, "c": 7.91}, "sites": [["Sr", "2a", 0, 0, 0], ["Au", "4h", 0.5, 0.3053, 0], ["Si", "2d", 0, 0.5, 0], ["S", "8k", 0.1901, 0.332, 0.838]], "relaxed_in": "r²SCAN+rVV10", "starting_structure": "a calculated one from the Alexandria database"}, "values": {"gap_slope_with_pressure_meV_per_GPa": -181, "gap_slope_with_log_volume_eV": 6.18, "least_direct_gap_slope_with_log_volume_eV": 6.17, "hydrostatic_bulk_modulus_GPa": 34.2}, "ground_state": {"method": "r²SCAN+rVV10", "program": "dft", "energy_above_hull_meV_per_atom": 54, "band_gap_eV": 1.06, "band_gap_with_spin_orbit_eV": 1.0, "magnetic_order": "none"}, "notes_on_the_results": {"notes": ["With 2% less and more volume (steps of 0.02 in ln V), and the shape and atoms relaxed, the pressure changes by +0.73 and −0.64 GPa, which is a bulk modulus of 34.2 GPa. Each 1% of volume changes a by 0.05%, b by 0.23% and c by 0.73%.", "The r²SCAN+rVV10 gap changes by −126 meV when squeezed and by +121 meV when stretched, so dE/d ln V is 6.18 eV and dE/dP is −180.8 meV per GPa.", "The least direct gap changes by −127 meV when squeezed and by +119 meV when stretched, so its dE/d ln V is 6.17 eV and its dE/dP is −180.3 meV per GPa.", "The remaining notes are on the crystal's structure and ground state.", "At its size, the gap in r²SCAN+rVV10 is typically 20 to 40% too narrow, by our tests, and can be under half the real one."]}, "run_times": {"this_property": ["r²SCAN+rVV10 relaxation in a fixed cell, 6 runs (8 atoms, 6×6×6 k-mesh): from 6 s (3 steps) to 17 s (5 steps) on 16 vCPUs (AMD EPYC), summing to 69 s.", "r²SCAN+rVV10 single point with band energies, 3 runs (8 atoms): from 12 s (45 k-points, bands at 37 k-points) to 18 s (5×5×5 k-mesh, bands at 43 k-points) on 4 vCPUs (AMD EPYC), summing to 44 s.", "Together these used 21 vCPU-minutes."]}}